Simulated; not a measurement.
{"formula": "Y2Co3ZnGe4", "space_group": "P-4m2", "property": "magnetic ground state among collinear orders", "method": {"name": "r²SCAN", "program": "dft", "known_error": "On metals of V to Ni other than oxides and halides in our tests, it told rightly whether a magnet has a net moment or is an antiferromagnet in 82 of 96, made strong magnets' net moments 14% too large on average, and gave moments to 13 of 22 that have no magnetic order. Its competing phases and elements may have used any of our builds. Put on one zero, their energies agreed within 0.13 meV per atom in nine of ten, but about one magnetic run in fifty ended in another state."}, "notes": ["The moments are spins alone, and a site's is that within a sphere whose radius is about 0.4 of its atom's shortest bond.", "A label such as Co1 counts that element's sites, in the structure's order.", "r²SCAN puts the magnetic metals Cr, Fe and Co too low in energy beside many of their compounds, so one that has been made can seem unstable, most of all where that element is among its competing phases.", "Plain r²SCAN's moments in the antiferromagnetic metals that we tested were about right where the measured ones are large, but 1 to 2 μB too high where those are about 2 μB or less. Plain r²SCAN also gives moments, small or large, to many metals that have no magnetic order."], "caution": "Some of these results are doubtful; see the notes after them.", "values": {"magnetic_order": "antiferromagnetic", "kind_of_order_is_decided_in_this_method": true, "net_moment_μB_per_formula_unit": 0.0, "site_moments_μB": {"Co1": [1.57, -1.57]}, "list_of_orders": [{"order": "the ground state's order (spins opposed in all of the Co1–Co1 pairs at 4.06 Å and none at 9.87 Å)", "energy_meV_per_magnetic_atom": -3.0}, {"order": "parallel spins", "energy_meV_per_magnetic_atom": 0}, {"order": "spins opposed in all of the Co1–Co1 pairs at 4.06 Å and all at 9.87 Å", "energy_meV_per_magnetic_atom": 2.2}, {"order": "spins opposed in none of the Co1–Co1 pairs at 4.06 Å and all at 9.87 Å", "energy_meV_per_magnetic_atom": 9.5}]}, "structure": {"cell": {"a": 4.055, "c": 9.878}, "sites": [["Y", "2g", 0, 0.5, 0.2614], ["Co", "1a", 0, 0, 0], ["Co", "2g", 0, 0.5, 0.6186], ["Zn", "1b", 0.5, 0.5, 0], ["Ge", "1c", 0.5, 0.5, 0.5], ["Ge", "1d", 0, 0, 0.5], ["Ge", "2g", 0, 0.5, 0.8506]], "relaxed_in": "r²SCAN", "starting_structure": "a calculated one from the Alexandria database"}, "ground_state": {"method": "r²SCAN", "program": "dft", "energy_above_hull_meV_per_atom": 48}, "notes_on_the_results": {"notes": ["By their coarse meshes of k-points, the list's energies can be several meV off.", "Spins are opposed in all of the Co1–Co1 pairs at 4.06 Å and in none at 5.74 Å. The spins form alternating (110) layers, 2.9 Å apart.", "This is the lowest state found from eight collinear starts. The list's distances and energies, per magnetic atom, are from rougher runs with fewer k-points, on the structure relaxed from parallel spins. With the two compared states relaxed and with the full k-points, this state lies 5.2 meV per magnetic atom below parallel spins. The list leaves out further states, from +21 up. The atoms that count as magnetic here are 1/3 of the Co."]}}